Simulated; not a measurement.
{"reaction": "Hf(NMe2)3(StBu) → Hf(NMe2)3 + StBu", "what": "Loss of StBu from (tert-butanethiolato)tris(dimethylamido)hafnium as a radical, in the gas", "ligands": {"NMe2": "dimethylamido", "StBu": "tert-butanethiolato"}, "about": "Each species is calculated as one uncharged molecule in vacuum, in its lowest form found, whatever its form in a real solid, liquid or vapour. Molecules are chosen to fill series, and some have never been made.", "series": ["Loss of StBu from M(NMe2)3(StBu) as a radical, in the gas", "Loss of X from Hf(NMe2)3X as a radical, in the gas"], "method": {"program": "The DFT code, in Gaussian basis sets, with all electrons and scalar relativity (X2C).", "structures": "Shapes, conformers and spins were searched with the learned potential OrbMol-v2. The lowest few of each spin were then relaxed in PBE0-D3(BJ), which also gave the harmonic vibrations. That used x2c-TZVPPall on C and H, and the energies' basis on other atoms.", "energies": "Single points on those structures, each with a search for lower electronic states, in x2c-TZVPPall (quadruple zeta from K on) with added diffuse functions, and with no counterpoise correction. Open shells are unrestricted, and so is a singlet where that lowers it. Each species has the spin that is lowest in ωB97M-V, which is the main method. ωB97M(2) is a double hybrid. Its second-order term can fail badly for a partly filled d shell, above all in the first row.", "CCSD(T)": "On restricted Hartree–Fock orbitals, in x2c-TZVPPall, plus MP2's change on going to x2c-QZVPPall with added diffuse functions. Hf to Hg instead have cc-pwCVTZ-PP and cc-pwCVQZ-PP, with core potentials. The valence is correlated, with any shells just under it, and the rest is frozen. It isn't extrapolated to a complete basis.", "thermal_terms": "An ideal gas at 1 bar, of rigid rotors with PBE0-D3(BJ)'s unscaled harmonic vibrations. The entropy of modes under about 100 cm⁻¹ is damped by Grimme's formula. Only one conformer counts, so entropies and free energies of floppy molecules are rough. All the methods share these terms, and the spin–orbit shift.", "charges_and_bond_orders": "Intrinsic charges and spin populations come from the DFT code's own form of intrinsic atomic orbitals, and bond orders are Wiberg–Mayer indices in similar orbitals.", "spin_orbit_coupling": "Its shift is that of self-consistent two-component PBE0, in a triple-zeta basis with spin–orbit core potentials on heavy atoms. A light degenerate radical has its first-order lowering instead, and a free F, Cl or Br atom has its hydride's shift plus that lowering (an atom's from the DFT code's built-in PBE atom)."}, "check_against_measurements": "This reaction counts as unchecked, as the check had too few cases like it. On 30 measured transition metals' bond enthalpies (nearly all to F, Cl or methyl, and none of them to Zr or Hf), ωB97M-V is off by a mean of 18 kJ/mol (4.8%), and passes the marks that were set beforehand.", "check_of_the_search": "Of 139 random reactions that were searched again, with 2.5 times the effort and other random starts, 0 of 263 species and 2 of 32 saddles came out over 4 kJ/mol lower. The largest fall in a barrier was 41 kJ/mol (13%). The reaction enthalpies moved by a mean of 0.1 kJ/mol (0.04%). That leaves out 1 whose repeat hadn't ended.", "products_less_reactants": {"enthalpy_at_298_K_kJ_per_mol": {"ωB97M-V": 404.1, "PBE0-D3(BJ)": 390.3, "r²SCAN-D4": 384.8, "ωB97M(2)": 404.6, "CCSD(T)": 399.9}, "agreement": "The 5 values agree on its sign. They span 20 kJ/mol, or 5% of ωB97M-V's.", "its_parts_kJ_per_mol": {"ωB97M-V electronic energy": 412.5, "spin–orbit shift": -1.9, "PBE0-D3(BJ) zero-point energy": -6.8, "heating to 298 K": 0.3}, "PBE0-D3(BJ)_entropy_at_298_K_J_per_mol_K": 188, "ωB97M-V_Gibbs_energy_at_1_bar_kJ_per_mol": {"298 K": 348, "500 K": 307, "700 K": 267}, "D3(BJ)_dispersion's_part_of_PBE0's_value_kJ_per_mol": 30.3}, "the_broken_bond_in_PBE0-D3(BJ)": {"ligand": "StBu", "distances_Å": {"Hf–S": 2.453}, "bond_order": 0.97, "relaxed_force_constant_N_per_m": 171, "ligand's_intrinsic_charge_e": -0.35, "ligand's_Bader_charge_e": -0.62, "electronic_energy_to_part_the_unrelaxed_fragments_kJ_per_mol": 420, "their_relaxation_afterwards_kJ_per_mol": {"the rest": -20, "the ligand": -2}}, "ceilings_on_the_rate": {"method": "A rough ceiling, as no path was searched: the equilibrium constant, times the rate at which the two products would rejoin if every collision of hard spheres 5 Å across did so, and at most kT/h. A barrier to rejoining, a change of spin or the need to line up makes the real rate lower, perhaps by powers of ten. It's the forward rate alone, in the high-pressure limit, so a small molecule at a reactor's pressure can be far slower, and a surface far faster. The rates aren't checked against measurements, and an error of 10 kJ/mol changes one 8-fold at 300 °C. The methods share their entropies, whose error can be tenfold too, and isn't in the spread.", "200 °C": {"log10_of_the_rate_per_s": {"ωB97M-V": -24.9, "PBE0-D3(BJ)": -23.3, "r²SCAN-D4": -22.7, "ωB97M(2)": -24.9, "CCSD(T)": -24.4}, "spread_across_methods_in_powers_of_ten": 2.2, "in_ωB97M-V": {"set_by": "the products' parting", "ΔH_kJ_per_mol": 402, "log10_of_the_prefactor_of_exp(−ΔH/RT)_per_s": 19.5}}, "300 °C": {"log10_of_the_rate_per_s": {"ωB97M-V": -17.0, "PBE0-D3(BJ)": -15.8, "r²SCAN-D4": -15.3, "ωB97M(2)": -17.1, "CCSD(T)": -16.6}, "spread_across_methods_in_powers_of_ten": 1.8, "in_ωB97M-V": {"set_by": "the products' parting", "ΔH_kJ_per_mol": 401, "log10_of_the_prefactor_of_exp(−ΔH/RT)_per_s": 19.5}}, "400 °C": {"log10_of_the_rate_per_s": {"ωB97M-V": -11.5, "PBE0-D3(BJ)": -10.5, "r²SCAN-D4": -10.0, "ωB97M(2)": -11.6, "CCSD(T)": -11.2}, "spread_across_methods_in_powers_of_ten": 1.5, "in_ωB97M-V": {"set_by": "the products' parting", "ΔH_kJ_per_mol": 400, "log10_of_the_prefactor_of_exp(−ΔH/RT)_per_s": 19.5}}}, "species": [{"species": "Hf(NMe2)3(StBu)", "name": "(tert-butanethiolato)tris(dimethylamido)hafnium", "formula": "C10H27HfN3S", "spin": "singlet", "starts_relaxed": {"by the learned potential": 40, "by DFT, until clearly higher": 2}, "in_PBE0-D3(BJ)": {"bonds_to_the_centre": [{"ligand": "NMe2", "count": 2, "distances_Å": {"Hf–N": 2.019}, "bond_order": 0.99, "relaxed_force_constant_N_per_m": 312, "ligand's_intrinsic_charge_e": -0.31}, {"ligand": "NMe2", "count": 1, "distances_Å": {"Hf–N": 2.036}, "bond_order": 0.94, "relaxed_force_constant_N_per_m": 301, "ligand's_intrinsic_charge_e": -0.34}, {"ligand": "StBu", "count": 1, "distances_Å": {"Hf–S": 2.453}, "bond_order": 0.97, "relaxed_force_constant_N_per_m": 171, "ligand's_intrinsic_charge_e": -0.35}], "angles_degrees": {"N–Hf–N": [109, 110, 111], "N–Hf–S": [104, 111, 112]}, "centre's_charge_e": {"intrinsic": 1.28, "Bader": 2.38}, "dipole_moment_D": 2.28, "highest_filled_level_eV": -6.02, "orbital_gap_eV": 5.68, "zero_point_energy_kJ_per_mol": 965.0, "entropy_at_298_K_J_per_mol_K": 676, "strongest_harmonic_infrared_bands_[cm⁻¹,km/mol]": [[987, 330], [1292, 139], [2969, 398], [2975, 262], [3005, 180]], "atoms_Å": "Hf 0.000 0.000 0.000; C 1.779 0.257 -2.367; N 1.765 -0.119 -0.974; C 3.061 -0.524 -0.492; H 2.462 1.097 -2.559; H 0.783 0.568 -2.701; H 2.093 -0.576 -3.012; H 3.005 -0.811 0.559; H 3.451 -1.381 -1.057; H 3.797 0.288 -0.583; C -2.259 2.091 -0.365; N -0.847 1.807 -0.406; C -0.086 2.966 -0.806; H -2.833 1.208 -0.077; H -2.636 2.424 -1.343; H -2.491 2.886 0.359; H -0.196 3.791 -0.087; H -0.410 3.345 -1.786; H 0.979 2.732 -0.879; C -0.975 -2.515 -1.592; N -1.201 -1.515 -0.580; C -2.491 -1.657 0.053; H -1.018 -3.529 -1.171; H -1.728 -2.462 -2.391; H 0.009 -2.386 -2.048; H -2.613 -0.931 0.865; H -3.318 -1.514 -0.657; H -2.606 -2.652 0.504; C 1.907 1.896 2.405; C 0.756 1.272 3.180; C 1.202 0.951 4.600; C -0.439 2.212 3.204; S 0.259 -0.343 2.414; H 1.607 2.162 1.389; H 2.756 1.215 2.346; H 2.236 2.815 2.900; H 1.499 1.871 5.112; H 2.053 0.267 4.598; H 0.394 0.487 5.167; H -1.274 1.766 3.745; H -0.166 3.149 3.702; H -0.770 2.441 2.190"}}, {"species": "Hf(NMe2)3", "name": "tris(dimethylamido)hafnium", "formula": "C6H18HfN3", "spin": "doublet", "⟨S²⟩_in_ωB97M-V": 0.752, "starts_relaxed": {"by the learned potential": 32, "by DFT, until clearly higher": 1}, "in_PBE0-D3(BJ)": {"bonds_to_the_centre": [{"ligand": "NMe2", "count": 3, "distances_Å": {"Hf–N": 2.024}, "bond_order": 1.01, "relaxed_force_constant_N_per_m": 302, "ligand's_intrinsic_charge_e": -0.33}], "angles_degrees": {"N–Hf–N": [120]}, "centre's_charge_e": {"intrinsic": 0.98, "Bader": 1.86}, "centre's_intrinsic_spin_population": 1.04, "dipole_moment_D": 0.32, "highest_filled_level_eV": -4.0, "orbital_gap_eV": 3.04, "zero_point_energy_kJ_per_mol": 639.5, "entropy_at_298_K_J_per_mol_K": 534, "strongest_harmonic_infrared_bands_[cm⁻¹,km/mol]": [[984, 354], [1293, 151], [2971, 678], [3010, 225], [3069, 131]], "atoms_Å": "Hf 0.000 0.000 0.000; C 2.575 1.302 -0.858; N 1.780 0.101 -0.957; C 2.414 -0.897 -1.779; H 2.723 1.781 -1.837; H 3.569 1.097 -0.437; H 2.100 2.036 -0.198; H 3.382 -1.215 -1.366; H 2.600 -0.523 -2.796; H 1.783 -1.784 -1.875; C -2.120 1.656 1.350; N -0.992 1.705 0.450; C -0.739 3.041 -0.024; H -1.969 2.306 2.224; H -3.052 1.972 0.860; H -2.275 0.643 1.735; H 0.094 3.054 -0.732; H -1.612 3.456 -0.546; H -0.493 3.728 0.798; C -0.179 -3.003 0.102; N -0.945 -1.782 0.170; C -2.350 -2.036 0.350; H 0.892 -2.793 0.006; H -0.301 -3.609 1.011; H -0.474 -3.627 -0.754; H -2.553 -2.567 1.292; H -2.920 -1.104 0.363; H -2.756 -2.652 -0.465"}}, {"species": "StBu", "name": "tert-butanethiyl radical", "formula": "C4H9S", "smiles": "CC(C)(C)[S]", "spin": "doublet", "⟨S²⟩_in_ωB97M-V": 0.753}], "run_times": ["search over shapes, conformers and spins, with the learned potential OrbMol-v2, 3 runs (14 to 42 atoms): 17 to 695 s each on 4 vCPUs (AMD EPYC).", "PBE0-D3(BJ) relaxations and vibrations, in the DFT code, 2 runs (28 to 42 atoms): 367 to 1,280 s each on 16 vCPUs (AMD EPYC).", "single points in four functionals, with PBE0's charges and bond orders, in the DFT code, 2 runs (28 to 42 atoms): 234 to 472 s each on 16 vCPUs (AMD EPYC).", "PBE0-D3(BJ) relaxations and vibrations, in the DFT code (14 atoms): 130 s on 4 vCPUs (AMD EPYC).", "single points in four functionals, with PBE0's charges and bond orders, in the DFT code (14 atoms): 138 s on 4 vCPUs (AMD EPYC).", "PBE0 single points without and with spin–orbit coupling, in the DFT code (42 atoms): 43 s on 16 vCPUs (AMD EPYC).", "CCSD(T) in a triple-zeta basis, and MP2 in a quadruple-zeta one, in the DFT code (42 atoms): 180 s on one H200.", "PBE0 single points without and with spin–orbit coupling, in the DFT code (28 atoms): 122 s on 8 vCPUs (AMD EPYC).", "CCSD(T) in a triple-zeta basis, and MP2 in a quadruple-zeta one, in the DFT code (28 atoms): 174 s on one H100.", "PBE0 single points without and with spin–orbit coupling, in the DFT code (14 atoms): 82 s on 4 vCPUs (AMD EPYC).", "CCSD(T) in a triple-zeta basis, and MP2 in a quadruple-zeta one, in the DFT code (14 atoms): 287 s on 16 vCPUs (AMD EPYC).", "PBE0-D3(BJ) single points of the two unrelaxed fragments, in the DFT code (28 atoms): 40 s on 16 vCPUs (AMD EPYC)."]}